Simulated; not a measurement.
{"formula": "TmCuPb", "space_group": "P6_3mc", "property": "Seebeck coefficient against doping and temperature", "of": {"carriers": "holes"}, "method": {"name": "Boltzmann equation at a constant relaxation time, on r²SCAN's bands with spin–orbit coupling", "program": "VASP 6.6.1 and BoltzTraP2 26.3.1", "known_error": "In our tests on six undoped semimetals at 300 K, it had the wrong sign in four, and missed the measured coefficients by 9 to 177 μV/K. In later tests with our DFT code on ScAs and WSi₂, whose bands overlap by over 1 eV, it had the right signs, and missed their small coefficients by up to 7 μV/K. Our only test on a doped crystal whose bands overlap by over 0.1 eV in r²SCAN was Cu₃SbSe₄, which is really a semiconductor, and there it missed measured coefficients by up to 340 μV/K."}, "notes": ["The bands are VASP's, with its own PAW files, since our DFT code can't give spin–orbit coupling with the PAW files that we made to hold 4f in the core. So their gap without the coupling can differ from the ground state's.", "Each mass is that of one parabolic band with as many holes and the same conductivity or Seebeck coefficient. Those are of the holes alone, and count the undoped crystal's own among them.", "The values without an axis are for grains of all orientations side by side.", "While one sign of carrier conducts, the coefficient depends on how the relaxation time changes with energy, and not on its length. The second set of values has scattering in proportion to the density of states, which in doped crystals missed measurements by more, nearly always falling short, and sometimes had the wrong sign. Among undoped semimetals it had the measured sign in CoSi, NbP, NbAs, TaAs and ScAs, but on r²SCAN's bands not in Fe₂VAl.", "Doping only moves the Fermi level in the static crystal's bands, which is crude at 10²¹ per cm³. Phonon drag and polarons are left out, and whether the crystal can be so doped or so heated isn't calculated.", "The remaining notes are on the crystal's structure and ground state.", "A real form can lie above another if it is made at high pressure or temperature. DFT can also misrank two forms, as r²SCAN puts rutile above anatase, and hcp Co above bcc.", "Tm is calculated as trivalent, with its 4f electrons held in the core, so their moment and levels are left out. Its PAW file is pslibrary's, regenerated with an added f projector that was set by agreement with VASP.", "The ground state's values with spin–orbit coupling are our DFT code's without it, plus the changes that VASP finds in r²SCAN, since our DFT code can't add it with our PAW files that hold 4f electrons in the core."], "caution": "Some of these results are doubtful; see the notes after them.", "structure": {"cell": {"a": 4.533, "c": 7.281}, "sites": [["Tm", "2a", 0, 0, 0], ["Cu", "2b", "1/3", "2/3", 0.1648], ["Pb", "2b", "1/3", "2/3", 0.7692]], "relaxed_in": "r²SCAN", "starting_structure": "a calculated one from the Materials Project"}, "values": {"net_doping_per_cm3": [1e+18, 1e+19, 1e+20, 1e+21], "seebeck_coefficient_microvolt_per_K": {"300 K": [-14, -14, -14, 4], "600 K": [-26, -26, -25, 4], "900 K": [-33, -33, -32, 4]}, "seebeck_coefficient_with_scattering_by_density_of_states_microvolt_per_K": {"300 K": [2, 2, 1, -5], "600 K": [6, 6, 6, -8], "900 K": [9, 8, 8, -9]}, "seebeck_coefficient_by_axis_microvolt_per_K": {"a": {"300 K": [-14, -14, -14, 0], "600 K": [-26, -26, -26, -4], "900 K": [-34, -34, -33, -6]}, "c": {"300 K": [-14, -14, -13, 20], "600 K": [-25, -25, -22, 35], "900 K": [-30, -29, -24, 43]}}, "conductivity_over_relaxation_time_1e18_per_ohm_m_s": {"300 K": [85, 85, 82, 63], "600 K": [85, 84, 82, 66], "900 K": [85, 85, 83, 71]}, "conductivity_over_relaxation_time_by_axis_1e18_per_ohm_m_s": {"a": {"300 K": [110, 110, 100, 76], "600 K": [110, 110, 100, 79], "900 K": [110, 110, 100, 85]}, "c": {"300 K": [38, 37, 36, 37], "600 K": [39, 38, 37, 39], "900 K": [41, 41, 40, 43]}}, "undoped_seebeck_coefficient_microvolt_per_K": {"300 K": -14, "600 K": -26, "900 K": -33}, "undoped_seebeck_coefficient_with_scattering_by_density_of_states_microvolt_per_K": {"300 K": 2, "600 K": 6, "900 K": 9}, "undoped_seebeck_coefficient_by_axis_microvolt_per_K": {"a": {"300 K": -14, "600 K": -26, "900 K": -34}, "c": {"300 K": -14, "600 K": -25, "900 K": -30}}, "undoped_conductivity_over_relaxation_time_1e18_per_ohm_m_s": {"300 K": 85, "600 K": 85, "900 K": 85}, "undoped_conductivity_over_relaxation_time_by_axis_1e18_per_ohm_m_s": {"a": {"300 K": 110, "600 K": 110, "900 K": 110}, "c": {"300 K": 38, "600 K": 39, "900 K": 41}}, "undoped_carriers_of_each_sign_per_cm3": {"300 K": 4.8e+20, "600 K": 5.1e+20, "900 K": 5.6e+20}, "fermi_level_below_the_valence_band_top_eV": {"300 K": [0.86, 0.86, 0.88, 1.1], "600 K": [0.87, 0.87, 0.89, 1.09], "900 K": [0.88, 0.88, 0.9, 1.09]}, "conductivity_mass_in_electron_masses": {"300 K": [0.29, 0.29, 0.3, 0.46], "600 K": [0.31, 0.31, 0.31, 0.47], "900 K": [0.33, 0.33, 0.34, 0.48]}, "seebeck_mass_in_electron_masses": {"300 K": [0.25, 0.25, 0.25, 0.24], "600 K": [0.25, 0.25, 0.25, 0.32], "900 K": [0.26, 0.26, 0.27, 0.39]}, "highest_power_factor_over_relaxation_time_1e10_W_per_m_K2_s": {"300 K": 0.091, "600 K": 0.1, "900 K": 0.12}, "doping_at_that_power_factor_per_cm3": {"300 K": 1e+21, "600 K": 1e+21, "900 K": 1e+21}, "seebeck_coefficient_at_that_power_factor_microvolt_per_K": {"300 K": 4, "600 K": 4, "900 K": 4}, "overlap_of_these_bands_eV": 1.06}, "ground_state": {"method": "r²SCAN", "program": "our DFT code", "energy_above_hull_meV_per_atom": 30, "magnetic_order_without_4f_moments": "none"}, "notes_on_the_results": {"notes": ["The undoped crystal's own electrons and holes change the coefficient by 10 μV/K or more up to 10²⁰ per cm³ at 300 K, up to 10²¹ at 600 K and up to 10²¹ at 900 K, and the second set's often at heavier doping and lower temperature too. Those values, of which some even have their sign reversed, hang on the overlap, and on giving electrons and holes the same relaxation time. r²SCAN can close a real gap. In our DFT code and without spin–orbit coupling, HSE06 gives these bands no gap.", "The bands have an overlap of 1.06 eV, against an overlap of 1.07 eV without spin–orbit coupling. A narrow gap or an overlap can change much with the method, and these results with it. The 4f electrons of Tm are held in the core. That leaves out their moments, which would scatter the carriers, and their levels, which may lie in the gap and trap them.", "Within 0.3 eV of their top, the valence bands have maxima at a point near k = (0, 0, 0.17) (2 valleys). Here k is in the reciprocal axes of the conventional cell. Valleys with a barrier of under 15 meV between them count as one.", "BoltzTraP2 interpolated the bands from 671 k-points that symmetry leaves distinct, and misses further points in and around the overlap by about 2 meV.", "If the real crystal has a gap, even HSE06 may leave it too narrow or closed, since the structure was relaxed without one, which can move the bonds that set it.", "The undoped values hang on the overlap, and the coefficient above all on the assumption that electrons and holes have the same relaxation time. At 300, 600 and 900 K the two sets disagree even in its sign, so the bands alone don't settle it.", "The highest power factor is sought among the dopings of 10¹⁷ to 10²¹ per cm³ that give the coefficient the carriers' own sign, and leave the Fermi level within 0.5 eV of the overlap. At 300, 600 and 900 K it is still rising at one of those limits. At 300, 600 and 900 K its coefficient is under 100 μV/K in size, so the carriers' own conduction of heat would leave a poor thermoelectric.", "The remaining notes are on the crystal's structure and ground state.", "The crystal lies 30 meV per atom above another structure of this formula, one from OQMD in space group F-43m."]}, "run_times": {"this_property": ["VASP, r²SCAN single point, 2 runs (6 atoms): 62 s (48 k-points, light settings) and 2.6 min (486 k-points) on 4 vCPUs (AMD EPYC).", "VASP, r²SCAN single point with band energies (6 atoms, 486 k-points, bands at 95 k-points): 1.7 min on 16 vCPUs (AMD EPYC).", "VASP, r²SCAN+SOC single point with band energies, 4 runs (6 atoms, 486 k-points): from 12 min (bands at 30 k-points) to 31 min (bands at 182 k-points) on 16 vCPUs, summing to 96 min.", "BoltzTraP2, band interpolation and Boltzmann transport (6 atoms, 22 bands, 671 irreducible k-points): 50 s on 4 vCPUs (AMD EPYC).", "BoltzTraP2, band interpolation and search for valleys (6 atoms, 22 bands, 671 irreducible k-points): 32 s on 4 vCPUs (AMD EPYC).", "Together these used 26 vCPU-hours."]}}